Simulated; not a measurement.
{"material": "LaB₆ on ZnO(10-10)", "family": "contacts to zinc oxide and gallium oxide", "design": {"semiconductor": "ZnO", "face": "(10-10)", "contact": "LaB6"}, "name": "LaB₆ on ZnO(10-10)", "semiconductor": "ZnO", "semiconductor_face": "(10-10)", "contact": "LaB6", "contact_structure": "relaxed from COD 2104747", "contact_space_group": "Pm-3m", "spin": "none, so any magnetic order is left out", "terminating_element": null, "segregated_element": null, "method": "Periodic cells of alternating semiconductor and contact, each with two interfaces and its own orientation of the contact, which takes the strain. The learned potential PET-MAD chose each cell's endings and arrangement. Our DFT code then relaxed all but the semiconductor's middle in r²SCAN (PAW, 480 eV). A barrier joins r²SCAN's Fermi level to the bulk's HSE06 band edges through the electrostatic potential in that middle, with spin–orbit coupling in the valence edge. It and the interface energy are means of the cell's two interfaces. The interface energy is against the bulk semiconductor and the strained contact, whose strain energy is the learned potential's, at the chemical potentials given, which are in the middle of any range that is left free, and against the pure element for any added atoms. That with no reservoir has each cell at the potentials that favour it least, of those that the two crystals allow. A relaxation has settled once its forces are under 0.12 eV/Å and the next step promises under 0.03 eV, or once they are under 0.35 eV/Å and two steps have gained under 0.03 eV.", "check_against_measurements": {"summary": "This method failed its comparison with measurements on such contacts. Against published electron barriers of 28 contacts on ZnO and β-Ga₂O₃, it was 0.57 eV off (root mean square), and 0.28 eV too low on average. The difference between two contacts was 0.75 eV off, which is worse than the 0.25 eV of predicting none, as it makes barriers vary with the metal far more than measured ones do. Compounds and interface energies are unchecked. That comparison came before the search was made to favour stoichiometric faces, and a rerun of most of its cases was still worse than predicting none. The calculated gaps of ZnO and β-Ga₂O₃ are only 2.50 and 4.19 eV, against a measured 3.35 (as quoted in Allen's thesis, University of Canterbury, 2008) and 4.88 (as quoted by Mock et al., Physical Review B 96, 245205, 2017), so hole barriers are probably too low. So these values are this method's, and aren't known to be a real contact's.", "properties": {}}, "notes": ["every interface is clean and at 0 K; the search lets the outer 3 to 4 Å of each crystal mix, which for a reactive metal can take up most or all of the contact, as that may be only 11 Å thick", "the search is short and can miss the lowest arrangement, and the barriers have no image lowering or band bending", "the k-mesh is shifted to leave out the zone's centre, so states at a band's very edge aren't sampled; a negative barrier means that the Fermi level lies in the band, and its size is rough", "VASP supplied the band edges' small steps from the k-mesh to the true extrema, and the spin–orbit shift", "in choosing the cells, any more or less O than a stoichiometric face has was priced at whichever end of the semiconductor's range of chemical potentials favours it least"], "caution": "Some of these results are doubtful; see the notes after them.", "electron_barrier_eV": -0.11, "hole_barrier_eV": 2.61, "hse06_band_gap_eV": 2.5, "interface_energy_J_per_m2": -0.72, "interface_energy_with_no_reservoir_J_per_m2": 1.59, "values_are": "means over the cells", "cells_without_a_result": 0, "barrier_standard_error_eV": 0.27, "barrier_standard_error_is": "from the 0.27 eV by which such a contact's cells usually scatter", "chemical_potentials_against_the_elements_eV": {"Zn": -1.64, "O": -1.64, "La": -2.2, "B": -0.37}, "cells": [{"contact_face": "(100)", "contact_strains_percent": [5.4, -6.9], "area_angstrom2": 67.7, "formula": "B74La16O66Zn59", "electron_barrier_eV": -0.11, "hole_barrier_eV": 2.61, "interface_energy_J_per_m2": -0.72, "rough_electron_barriers_at_the_semiconductors_upper_and_lower_faces_from_the_field_in_its_middle_eV": [-0.29, 0.06], "k_mesh": [4, 2, 1], "largest_force_eV_per_angstrom": 0.072, "relaxation_settled": true, "thickest_mixed_layer_angstrom": 0.7, "contact_atoms": 90, "contact_atoms_over_3.6_angstrom_from_the_semiconductors": 57, "structure_from_the_learned_potential": {"lattice_angstrom": [[3.239, 5.226, 0.0], [-9.716, 5.226, 0.0], [2.469, -4.376, 36.129]], "species": ["B", "B", "B", "B", "B", "B", "B", "B", "B", "B", "B", "B", "B", "B", "B", "B", "B", "B", "B", "B", "La", "La", "La", "La", "B", "B", "Zn", "O", "O", "O", "O", "O", "O", "O", "O", "Zn", "Zn", "Zn", "Zn", "Zn", "Zn", "O", "Zn", "O", "O", "O", "O", "O", "O", "O", "Zn", "Zn", "Zn", "Zn", "Zn", "O", "Zn", "O", "Zn", "O", "Zn", "O", "Zn", "O", "Zn", "O", "Zn", "O", "Zn", "O", "Zn", "O", "Zn", "O", "Zn", "O", "Zn", "O", "Zn", "O", "Zn", "O", "Zn", "O", "Zn", "O", "Zn", "O", "Zn", "O", "Zn", "O", "Zn", "O", "Zn", "O", "Zn", "O", "Zn", "O", "Zn", "O", "Zn", "O", "Zn", "O", "Zn", "O", "Zn", "O", "Zn", "O", "Zn", "O", "Zn", "O", "Zn", "O", "Zn", "Zn", "Zn", "Zn", "O", "O", "O", "O", "O", "O", "Zn", "Zn", "O", "O", "Zn", "Zn", "Zn", "Zn", "O", "Zn", "O", "Zn", "O", "Zn", "O", "O", "O", "O", "O", "Zn", "Zn", "La", "O", "O", "La", "La", "La", "B", "B", "B", "B", "B", "B", "B", "B", "B", "B", "B", "B", "B", "B", "B", "B", "B", "B", "B", "B", "B", "B", "B", "B", "La", "La", "La", "La", "B", "B", "B", "B", "B", "B", "B", "B", "B", "B", "B", "B", "B", "B", "B", "B", "B", "B", "B", "B", "B", "B", "B", "B", "La", "La", "La", "La", "B", "B", "B", "B"], "cartesian_positions_angstrom": [[-8.425, 6.804, -13.652], [-7.497, 8.306, -13.663], [1.981, 4.681, -13.626], [0.472, 5.509, -13.614], [-2.903, 7.326, -13.601], [-6.727, 4.414, -13.639], [-6.928, 6.002, -13.637], [-5.215, 3.605, -13.59], [-1.172, 4.906, -13.562], [-0.33, 0.954, -13.589], [-2.677, 5.733, -13.536], [-6.004, 7.489, -13.617], [-1.837, 1.792, -13.55], [-4.414, 8.14, -13.615], [-3.612, 4.231, -13.534], [-2.115, 3.4, -13.512], [-3.22, 8.517, -12.396], [-7.215, 7.159, -12.375], [1.697, 5.798, -12.328], [-2.41, 4.61, -12.26], [0.155, 3.249, -11.791], [-0.715, 7.116, -11.63], [-4.976, 5.832, -11.184], [-8.551, 4.98, -11.224], [-3.277, 8.343, -10.698], [-2.38, 4.438, -10.459], [1.462, 5.533, -10.202], [-4.488, 8.047, -10.15], [-5.289, 3.26, -10.105], [-1.721, 3.306, -10.077], [1.266, 3.564, -9.761], [-3.1, 5.255, -9.643], [-6.652, 5.761, -9.538], [-0.242, 6.128, -9.396], [-0.045, 0.725, -9.356], [-7.006, 7.619, -9.27], [-0.291, 2.604, -8.886], [-4.595, 2.342, -8.548], [-6.464, 5.062, -7.637], [-3.249, 5.114, -7.571], [-0.004, 5.259, -7.512], [-6.484, 8.392, -7.556], [-6.45, 10.363, -7.49], [-3.081, 8.342, -7.456], [-3.362, 3.178, -7.289], [-0.051, 3.31, -7.17], [-4.866, 5.804, -6.69], [1.636, 5.821, -6.594], [-8.052, 5.795, -6.627], [-1.671, 5.854, -6.608], [-4.797, 7.788, -6.682], [-1.723, 7.81, -6.17], [-8.059, 7.779, -6.469], [-1.727, 2.564, -6.434], [-1.623, 5.217, -4.665], [-1.628, 3.257, -4.626], [1.624, 5.226, -4.667], [1.631, 3.251, -4.662], [-4.863, 5.348, -4.732], [-4.857, 3.376, -4.492], [-8.086, 5.192, -4.687], [-4.855, 8.427, -4.768], [-3.239, 2.62, -3.74], [0.0, 5.866, -3.74], [0.0, 2.62, -3.74], [0.0, 0.64, -3.74], [-3.239, 7.846, -3.74], [-3.239, 5.866, -3.74], [-6.478, 7.846, -3.74], [-6.478, 5.866, -3.74], [0.0, 5.233, -1.87], [0.0, 3.253, -1.87], [0.0, 0.008, -1.87], [-6.478, 8.479, -1.87], [-3.239, 5.233, -1.87], [-3.239, 3.253, -1.87], [-6.478, 5.233, -1.87], [-3.239, 8.479, -1.87], [-1.619, 2.62, -0.935], [1.619, 5.866, -0.935], [1.619, 2.62, -0.935], [-8.097, 5.866, -0.935], [-4.858, 2.62, -0.935], [-1.619, 5.866, -0.935], [-4.858, 7.846, -0.935], [-4.858, 5.866, -0.935], [1.619, 5.233, 0.935], [1.619, 3.253, 0.935], [-8.097, 5.233, 0.935], [-4.858, 8.479, 0.935], [-1.619, 5.233, 0.935], [-1.619, 3.253, 0.935], [-4.858, 5.233, 0.935], [-4.858, 3.253, 0.935], [0.0, 2.62, 1.87], [0.0, 0.64, 1.87], [-6.478, 7.846, 1.87], [-6.478, 5.866, 1.87], [-3.239, 2.62, 1.87], [0.0, 5.866, 1.87], [-3.239, 7.846, 1.87], [-3.239, 5.866, 1.87], [0.0, 0.008, 3.74], [-6.478, 8.479, 3.74], [-6.478, 5.233, 3.74], [-3.239, 8.479, 3.74], [0.0, 5.233, 3.74], [0.0, 3.253, 3.74], [-3.239, 5.233, 3.74], [-3.239, 3.253, 3.74], [1.632, 2.606, 4.634], [-8.101, 5.848, 4.704], [-4.859, 7.869, 4.687], [-4.864, 5.885, 4.654], [-1.619, 2.594, 4.632], [1.628, 5.851, 4.697], [-4.872, 2.631, 4.659], [-1.618, 5.882, 4.638], [-1.611, 5.174, 6.434], [-4.906, 5.228, 6.467], [-8.116, 5.193, 6.538], [1.677, 5.199, 6.545], [1.706, 3.221, 6.524], [-4.94, 3.249, 6.582], [-1.612, 3.198, 6.561], [-4.864, 8.441, 6.618], [-3.238, 5.865, 7.327], [-0.013, 5.836, 7.357], [0.091, 2.541, 7.339], [-3.3, 2.562, 7.35], [-6.483, 5.822, 7.49], [0.027, 0.575, 7.582], [-6.475, 7.821, 7.578], [-3.278, 7.824, 7.587], [-3.231, 5.114, 9.053], [-6.474, 5.01, 9.219], [0.209, 3.293, 9.182], [-0.087, 5.274, 9.201], [-3.338, 3.144, 9.314], [-6.381, 10.414, 9.488], [-6.421, 8.38, 9.492], [-1.519, 2.696, 9.649], [-3.409, 8.276, 9.675], [1.523, 6.009, 10.049], [-1.723, 5.792, 10.186], [-4.781, 5.413, 10.198], [-7.885, 5.809, 10.36], [-5.119, 7.298, 10.546], [-1.622, 7.808, 10.55], [1.602, 2.806, 11.089], [-0.839, 3.39, 11.627], [-6.708, 10.039, 11.791], [-3.131, 5.301, 12.092], [-7.291, 4.303, 12.161], [-2.219, 1.283, 12.312], [-4.758, 2.752, 12.725], [-5.572, 6.921, 12.761], [-0.739, 3.848, 12.953], [-6.48, 10.427, 13.096], [-5.329, 5.554, 13.951], [-6.816, 6.429, 14.03], [-5.08, 3.929, 13.966], [-0.984, 5.197, 14.052], [-1.248, 6.813, 14.022], [-2.75, 7.632, 14.023], [-8.436, 5.777, 14.173], [-4.354, 7.021, 14.051], [0.505, 4.307, 14.171], [-3.577, 3.113, 14.063], [-0.266, 1.261, 14.256], [-5.819, 7.877, 14.179], [-1.973, 3.713, 14.177], [-0.502, 2.842, 14.288], [2.116, 4.937, 14.361], [-6.039, 9.439, 14.376], [-0.75, 4.098, 15.406], [-9.588, 5.404, 15.522], [-5.568, 6.627, 15.312], [-4.795, 2.778, 15.282], [-2.342, 1.448, 16.262], [-8.018, 7.944, 16.234], [-7.165, 4.113, 16.224], [-3.137, 5.412, 16.207], [-0.708, 4.108, 17.09], [-9.588, 5.434, 17.173], [-5.58, 6.676, 17.046], [-4.767, 2.792, 17.017], [-1.003, 5.263, 18.32], [-0.182, 1.348, 18.4], [-5.85, 7.868, 18.304], [-5.046, 3.948, 18.289], [-1.926, 3.756, 18.318], [2.132, 5.064, 18.375], [-6.775, 6.364, 18.344], [-2.734, 7.672, 18.282], [0.508, 4.445, 18.339], [-8.39, 5.749, 18.4], [-4.35, 7.048, 18.296], [-3.544, 3.132, 18.286], [-0.42, 2.944, 18.352], [-6.083, 9.47, 18.374], [-5.276, 5.546, 18.32], [-1.235, 6.858, 18.284], [-0.716, 4.113, 19.578], [-9.619, 5.396, 19.646], [-5.548, 6.72, 19.566], [-4.755, 2.783, 19.527], [-2.345, 1.476, 20.473], [-7.995, 8.024, 20.445], [-7.187, 4.05, 20.424], [-3.171, 5.344, 20.454], [-0.713, 4.097, 21.263], [-9.635, 5.399, 21.345], [-5.56, 6.729, 21.276], [-4.747, 2.773, 21.217]]}, "structure_relaxed_in_r2scan": {"lattice_angstrom": [[3.239, 5.226, 0.0], [-9.716, 5.226, 0.0], [2.482, -4.397, 36.082]], "species": ["B", "B", "B", "B", "B", "B", "B", "B", "B", "B", "B", "B", "B", "B", "B", "B", "B", "B", "B", "B", "La", "La", "La", "La", "B", "B", "Zn", "O", "O", "O", "O", "O", "O", "O", "O", "Zn", "Zn", "Zn", "Zn", "Zn", "Zn", "O", "Zn", "O", "O", "O", "O", "O", "O", "O", "Zn", "Zn", "Zn", "Zn", "Zn", "O", "Zn", "O", "Zn", "O", "Zn", "O", "Zn", "O", "Zn", "O", "Zn", "O", "Zn", "O", "Zn", "O", "Zn", "O", "Zn", "O", "Zn", "O", "Zn", "O", "Zn", "O", "Zn", "O", "Zn", "O", "Zn", "O", "Zn", "O", "Zn", "O", "Zn", "O", "Zn", "O", "Zn", "O", "Zn", "O", "Zn", "O", "Zn", "O", "Zn", "O", "Zn", "O", "Zn", "O", "Zn", "O", "Zn", "O", "Zn", "O", "Zn", "O", "Zn", "Zn", "Zn", "Zn", "O", "O", "O", "O", "O", "O", "Zn", "Zn", "O", "O", "Zn", "Zn", "Zn", "Zn", "O", "Zn", "O", "Zn", "O", "Zn", "O", "O", "O", "O", "O", "Zn", "Zn", "La", "O", "O", "La", "La", "La", "B", "B", "B", "B", "B", "B", "B", "B", "B", "B", "B", "B", "B", "B", "B", "B", "B", "B", "B", "B", "B", "B", "B", "B", "La", "La", "La", "La", "B", "B", "B", "B", "B", "B", "B", "B", "B", "B", "B", "B", "B", "B", "B", "B", "B", "B", "B", "B", "B", "B", "B", "B", "La", "La", "La", "La", "B", "B", "B", "B"], "cartesian_positions_angstrom": [[-8.442, 6.834, -13.633], [-7.526, 8.338, -13.639], [1.98, 4.702, -13.613], [0.454, 5.521, -13.602], [-2.917, 7.348, -13.594], [-6.741, 4.448, -13.606], [-6.922, 6.034, -13.609], [-5.213, 3.634, -13.585], [-1.168, 4.94, -13.565], [-0.326, 0.978, -13.588], [-2.697, 5.764, -13.533], [-6.01, 7.538, -13.6], [-1.854, 1.82, -13.566], [-4.435, 8.182, -13.591], [-3.628, 4.256, -13.535], [-2.097, 3.423, -13.532], [-3.215, 8.527, -12.368], [-7.232, 7.196, -12.36], [1.67, 5.835, -12.326], [-2.41, 4.62, -12.253], [0.124, 3.281, -11.76], [-0.711, 7.179, -11.635], [-4.932, 5.902, -11.248], [-8.554, 4.973, -11.222], [-3.257, 8.386, -10.691], [-2.385, 4.471, -10.467], [1.47, 5.601, -10.192], [-4.474, 8.124, -10.112], [-5.264, 3.327, -10.091], [-1.73, 3.334, -10.056], [1.273, 3.634, -9.725], [-3.082, 5.312, -9.64], [-6.628, 5.789, -9.539], [-0.224, 6.175, -9.332], [-0.033, 0.807, -9.347], [-7.012, 7.638, -9.317], [-0.287, 2.683, -8.863], [-4.531, 2.44, -8.57], [-6.452, 5.09, -7.691], [-3.23, 5.169, -7.61], [-0.0, 5.296, -7.536], [-6.488, 8.426, -7.558], [-6.447, 10.399, -7.525], [-3.07, 8.382, -7.426], [-3.36, 3.238, -7.233], [-0.052, 3.353, -7.126], [-4.857, 5.833, -6.689], [1.644, 5.848, -6.578], [-8.049, 5.817, -6.618], [-1.664, 5.876, -6.575], [-4.797, 7.814, -6.717], [-1.723, 7.829, -6.165], [-8.046, 7.803, -6.487], [-1.723, 2.586, -6.429], [-1.624, 5.216, -4.685], [-1.629, 3.261, -4.596], [1.624, 5.226, -4.689], [1.631, 3.253, -4.648], [-4.862, 5.355, -4.763], [-4.858, 3.386, -4.465], [-8.084, 5.195, -4.717], [-4.856, 8.43, -4.75], [-3.239, 2.62, -3.74], [0.0, 5.866, -3.74], [0.0, 2.62, -3.74], [0.0, 0.64, -3.74], [-3.239, 7.846, -3.74], [-3.239, 5.866, -3.74], [-6.478, 7.846, -3.74], [-6.478, 5.866, -3.74], [0.0, 5.233, -1.87], [0.0, 3.253, -1.87], [0.0, 0.008, -1.87], [-6.478, 8.479, -1.87], [-3.239, 5.233, -1.87], [-3.239, 3.253, -1.87], [-6.478, 5.233, -1.87], [-3.239, 8.479, -1.87], [-1.619, 2.62, -0.935], [1.619, 5.866, -0.935], [1.619, 2.62, -0.935], [-8.097, 5.866, -0.935], [-4.858, 2.62, -0.935], [-1.619, 5.866, -0.935], [-4.858, 7.846, -0.935], [-4.858, 5.866, -0.935], [1.619, 5.233, 0.935], [1.619, 3.253, 0.935], [-8.097, 5.233, 0.935], [-4.858, 8.479, 0.935], [-1.619, 5.233, 0.935], [-1.619, 3.253, 0.935], [-4.858, 5.233, 0.935], [-4.858, 3.253, 0.935], [0.0, 2.62, 1.87], [0.0, 0.64, 1.87], [-6.478, 7.846, 1.87], [-6.478, 5.866, 1.87], [-3.239, 2.62, 1.87], [0.0, 5.866, 1.87], [-3.239, 7.846, 1.87], [-3.239, 5.866, 1.87], [0.0, 0.008, 3.74], [-6.478, 8.479, 3.74], [-6.478, 5.233, 3.74], [-3.239, 8.479, 3.74], [0.0, 5.233, 3.74], [0.0, 3.253, 3.74], [-3.239, 5.233, 3.74], [-3.239, 3.253, 3.74], [1.633, 2.607, 4.649], [-8.102, 5.848, 4.693], [-4.857, 7.871, 4.706], [-4.863, 5.887, 4.641], [-1.619, 2.596, 4.652], [1.628, 5.851, 4.69], [-4.874, 2.632, 4.68], [-1.618, 5.884, 4.627], [-1.609, 5.183, 6.442], [-4.901, 5.242, 6.474], [-8.117, 5.2, 6.549], [1.679, 5.214, 6.565], [1.705, 3.235, 6.513], [-4.945, 3.263, 6.579], [-1.61, 3.208, 6.555], [-4.857, 8.448, 6.614], [-3.235, 5.887, 7.309], [-0.014, 5.858, 7.341], [0.098, 2.556, 7.37], [-3.304, 2.583, 7.38], [-6.484, 5.847, 7.465], [0.032, 0.589, 7.579], [-6.477, 7.846, 7.598], [-3.277, 7.839, 7.633], [-3.23, 5.162, 9.064], [-6.485, 5.034, 9.21], [0.213, 3.35, 9.17], [-0.079, 5.328, 9.216], [-3.33, 3.184, 9.299], [-6.384, 10.454, 9.537], [-6.422, 8.414, 9.48], [-1.511, 2.779, 9.693], [-3.417, 8.303, 9.647], [1.533, 6.083, 10.038], [-1.724, 5.836, 10.165], [-4.796, 5.413, 10.17], [-7.879, 5.85, 10.347], [-5.174, 7.269, 10.58], [-1.63, 7.84, 10.566], [1.604, 2.826, 11.091], [-0.845, 3.467, 11.614], [-6.695, 10.05, 11.759], [-3.144, 5.297, 12.137], [-7.251, 4.276, 12.158], [-2.284, 1.3, 12.309], [-4.763, 2.768, 12.758], [-5.57, 6.881, 12.787], [-0.736, 3.864, 12.953], [-6.476, 10.429, 13.063], [-5.317, 5.556, 13.996], [-6.834, 6.416, 14.071], [-5.084, 3.946, 14.012], [-1.004, 5.203, 14.081], [-1.242, 6.813, 14.054], [-2.771, 7.653, 14.065], [-8.432, 5.761, 14.161], [-4.362, 7.06, 14.08], [0.512, 4.318, 14.156], [-3.559, 3.098, 14.096], [-0.269, 1.263, 14.212], [-5.876, 7.873, 14.162], [-1.97, 3.685, 14.196], [-0.46, 2.84, 14.273], [2.095, 4.956, 14.325], [-6.075, 9.428, 14.348], [-0.748, 4.076, 15.403], [-9.602, 5.395, 15.488], [-5.574, 6.658, 15.341], [-4.808, 2.782, 15.331], [-2.375, 1.496, 16.244], [-7.994, 7.994, 16.253], [-7.152, 4.089, 16.19], [-3.151, 5.412, 16.151], [-0.706, 4.107, 17.072], [-9.601, 5.434, 17.135], [-5.58, 6.692, 17.035], [-4.77, 2.794, 17.015], [-1.011, 5.273, 18.304], [-0.2, 1.356, 18.373], [-5.87, 7.875, 18.303], [-5.061, 3.956, 18.288], [-1.937, 3.762, 18.31], [2.115, 5.072, 18.347], [-6.792, 6.37, 18.323], [-2.748, 7.675, 18.29], [0.512, 4.452, 18.327], [-8.391, 5.755, 18.36], [-4.344, 7.052, 18.288], [-3.536, 3.14, 18.284], [-0.411, 2.946, 18.33], [-6.082, 9.469, 18.357], [-5.271, 5.545, 18.303], [-1.221, 6.86, 18.28], [-0.724, 4.12, 19.564], [-9.62, 5.41, 19.618], [-5.552, 6.712, 19.553], [-4.756, 2.791, 19.528], [-2.32, 1.484, 20.462], [-7.997, 8.024, 20.462], [-7.21, 4.089, 20.425], [-3.157, 5.393, 20.41], [-0.713, 4.109, 21.234], [-9.64, 5.42, 21.289], [-5.558, 6.722, 21.234], [-4.731, 2.781, 21.204]]}}], "notes_on_the_results": {"notes": ["in cell 1 one or more of the contact's atoms have at least four O neighbours, as in their oxide, which the mixed layer's thickness can miss; the barrier is that of this reacted interface", "in cell 1 the two interfaces together hold much more O than the semiconductor's formula gives, as the search could add and remove atoms; a real contact with less O to draw on could have another barrier", "at electron barriers under 0.37 eV the Fermi level is inside r²SCAN's own conduction band, whose electrons may hold the barrier up", "a negative interface energy may mean that the two crystals gain by reacting, or may come from where a free chemical potential was put in its range. The barrier is that of the arrangements found, and another search could give a different one", "the search could add or remove atoms at the chemical potentials given, as if from a reservoir, and the interface energy includes what that gained; had the two crystals been their only source, with pure elements left over, the same cells would give 1.59 J/m², or less if those elements reacted in turn"]}, "run_times": ["structure search with the learned potential PET-MAD (215 atoms): 1,395 s on 16 vCPUs (AMD EPYC).", "r²SCAN relaxation in our DFT code (215 atoms): 304 s on 16 vCPUs (AMD EPYC).", "r²SCAN single point in our DFT code (215 atoms): 685 s on 16 vCPUs (AMD EPYC)."]}